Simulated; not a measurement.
{"formula": "Y5ScIn6", "space_group": "Immm", "property": "orbital make-up of the electronic states", "method": {"name": "r²SCAN, with Löwdin's projections of the states", "program": "our DFT code", "known_error": "In our tests on 61 crystals, our DFT code and VASP agreed within 0.05 eV on a centre and 1 point on a share nine times in ten, but another choice of orbitals often changes a share by 10 to 60% of itself, and typically moves a centre by 0.1 eV, or by 0.3 for an early metal's d and 0.7 for a metal's p."}, "notes": ["Our DFT code projects the states on free atoms' orbitals, made orthogonal by Löwdin's method, and our own script averages over energy, so counts and shares are approximate.", "A shell's centre is the mean energy of the middle 80% of its filled states, over all its element's atoms, and its marks are the means around their 10% and 90% points. Its count includes its share of the bonds, so a formally empty shell has one too.", "Energies are from the Fermi level, and states are counted down to −17 eV. A shell may have gaps between its marks, so its centre is a mean and needn't be a level. Weight in a distant band can pull a mark far out, and the centre too.", "Densities of states are of both spins, and are converged to about 5%, except beside narrow peaks and in dips. Those at the Fermi level are averaged over about 0.1 eV, so beside a steep edge they take in its tail.", "The rest of the states lies in shells that aren't named, such as most elements' outer s, or in no orbital, as between the atoms. Most metals' empty p shells aren't projected on, so their neighbours' counts and shares take in part of that weight.", "The d shells of Y and Sc are wide enough to take in part of the neighbours' states, so their weight in the filled states and at the Fermi level can be too high.", "These states are calculated without spin–orbit coupling, which would split In 5p."], "values": {"filled_shells": {"Y 4d": {"electrons_per_atom": 2.2, "centre_eV": -2.07, "lower_mark_eV": -5.8, "upper_mark_eV": -0.3}, "Sc 3d": {"electrons_per_atom": 1.8, "centre_eV": -1.56, "lower_mark_eV": -4.9, "upper_mark_eV": -0.2}, "In 5s": {"electrons_per_atom": 1.2, "centre_eV": -5.99, "lower_mark_eV": -7.5, "upper_mark_eV": -3.2}, "In 5p": {"electrons_per_atom": 2.2, "centre_eV": -2.37, "lower_mark_eV": -5.6, "upper_mark_eV": -0.8}}, "states_at_the_fermi_level_per_eV_per_atom": 0.51, "mean_states_per_eV_per_atom_in_ranges_from_the_fermi_level": {"−1.5 to 0 eV": 0.54, "−0.3 to 0 eV": 0.5, "0 to 0.3 eV": 0.49, "0 to 1.5 eV": 1.07}, "shares_at_the_fermi_level_percent": {"Y 4d": 56, "In 5p": 18, "Sc 3d": 14, "In 5s": 5, "the rest": 7}, "states_at_the_fermi_level_per_eV_per_atom_of_its_element": {"Y 4d": 0.69, "Sc 3d": 0.83, "In 5s": 0.055, "In 5p": 0.19}}, "structure": {"cell": {"a": 5.286, "b": 7.382, "c": 15.844}, "sites": [["Y", "2a", 0, 0, 0], ["Y", "4i", 0, 0, 0.3282], ["Y", "4j", 0.5, 0, 0.1643], ["Sc", "2d", 0.5, 0, 0.5], ["In", "4h", 0, 0.234, 0.5], ["In", "8l", 0, 0.2582, 0.1624]], "relaxed_in": "r²SCAN", "starting_structure": "a calculated one from the Alexandria database"}, "ground_state": {"method": "r²SCAN", "program": "our DFT code", "energy_above_hull_meV_per_atom": 29, "magnetic_order": "none"}, "notes_on_the_results": {"notes": ["Within 1.5 eV of the Fermi level the density of states, per eV and atom and averaged over about 0.1 eV, is highest (1.69) at +0.70 eV. Within 1.5 eV of the Fermi level it is lowest (0.48) at −0.10 eV."]}, "run_times": {"this_property": ["Our DFT code, r²SCAN single point with density of states (12 atoms, 7×7×7 k-mesh, 13×13×13 k-mesh for the density of states): 65 s on 16 vCPUs (AMD EPYC)."]}}